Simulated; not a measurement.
{"formula": "Pd4P", "space_group": "I4_1/a", "property": "electric field gradients and quadrupole couplings", "method": {"name": "r²SCAN", "program": "dft", "known_error": "In our tests on 74 crystals, 83 quadrupole couplings of various elements lay typically 10% from the measured ones, and within 25% four times in five, though small ones can be far off."}, "notes": ["The gradients are for atoms at rest. Vzz is the tensor's principal value of largest size."], "caution": "Some of these results are doubtful; see the notes after them.", "structure": {"origin_choice": 2, "cell": {"a": 5.145, "c": 11.197}, "sites": [["Pd", "16f", 0.1607, 0.0038, 0.2967], ["P", "4a", 0, 0.25, 0.125]], "relaxed_in": "r²SCAN", "starting_structure": "a calculated one from the Alexandria database"}, "values": {"sites": {"Pd": {"Vzz_1e21_V_per_m2": null}, "P": {"Vzz_1e21_V_per_m2": 0.73, "asymmetry": 0.0, "Vzz_axis": "along c"}}}, "ground_state": {"method": "r²SCAN", "program": "dft", "energy_above_hull_meV_per_atom": 14, "magnetic_order": "none"}, "notes_on_the_results": {"notes": ["In 10²¹ V/m², Vzz comes out as +4.1 (asymmetry 0.98) at Pd. That isn't given as a value, since it's what is left of large parts that cancel, on which our codes have disagreed.", "By Löwdin's projections, P's p orbital along the axis of Vzz holds 1.14 electrons, and the two across it 1.14 each on average. These counts move charge from anions to cations, so they compare only between sites with like neighbours, and to about 0.03 electron. In our tests an imbalance of under 0.2 electron followed the gradient poorly.", "Where the asymmetry is near 1, Vzz's sign and axis say little."]}, "run_times": {"this_property": ["r²SCAN single point with electric field gradients, 2 runs (10 atoms): 13 s (1,600 k-points) and 21 s (3,200 k-points) on 16 vCPUs (AMD EPYC).", "r²SCAN single point (10 atoms, 600 k-points): 25 s on 4 vCPUs (AMD EPYC).", "Together these used 11 vCPU-minutes."]}}